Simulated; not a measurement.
{"formula": "TaIrSn", "space_group": "F-43m", "property": "relaxed structure and formation energy", "method": {"name": "r²SCAN", "program": "dft", "known_error": "On alloys and other crystals with few anions or none in our tests, it missed measured formation enthalpies by 0.05 eV per atom and volumes by 1.5% on average. Its competing phases and elements may have used one too. Put on one zero, their energies agreed within 0.13 meV per atom in nine of ten, but about one magnetic run in fifty ended in another state."}, "notes": ["A learned potential took the relaxation's first steps, and DFT finished it. No distortion of lower symmetry was looked for, except any that an order of spins or orbitals brings, so the crystal may be unstable against one.", "The values with spin–orbit coupling rest on a further run, with no atom moved. All the others leave it out.", "The hull is built from a list of measured and predicted phases of these elements, in the same method. Most of those were relaxed by a learned potential and then loosely by DFT, which in a few left the potential's cell as it was.", "In our tests the cohesive energies of 22 transition metals missed by 0.4 eV per atom on average, and a compound carries its elements' errors in proportion.", "The formation energy is relative to bcc Ta, fcc Ir and grey Sn.", "Our list of phases has no other structure of this formula, so none was compared.", "In an intermetallic compound, boride, carbide or silicide of a transition metal, the gap in r²SCAN can be too wide as well as too narrow."], "values": {"formation_energy_eV_per_atom": -0.62, "energy_above_hull_meV_per_atom": 0, "cohesive_energy_eV_per_atom": 6.73, "band_gap_eV": 1.17, "gap_is_direct": false, "least_direct_gap_eV": 1.86, "density_g_per_cm3": 13.75, "volume_Å3_per_atom": 19.8, "magnetic_order": "none", "formation_energy_with_spin_orbit_eV_per_atom": -0.625, "band_gap_with_spin_orbit_eV": 1.11, "least_direct_gap_with_spin_orbit_eV": 1.88, "dimensions_of_bonding": 3, "is_polar": false, "nearest_neighbours_Å": {"Ir–Sn": 2.68, "Ta–Ir": 2.68}, "neighbours": {"Ta": "4 Ir at 2.68 Å and 6 Sn at 3.10 Å", "Ir": "4 Ta at 2.68 Å and 4 Sn at 2.68 Å", "Sn": "4 Ir at 2.68 Å and 6 Ta at 3.10 Å"}, "lowest_mixture_of_other_formulas": [{"formula": "IrSn2", "space_group": "Fm-3m", "share_of_atoms": 0.5, "formation_energy_eV_per_atom": -0.298, "structure_is_from": "the Materials Project"}, {"formula": "Ta3Ir", "space_group": "Pm-3n", "share_of_atoms": 0.333, "formation_energy_eV_per_atom": -0.542, "structure_is_by_analogy": true}, {"formula": "TaIr", "space_group": "Cmcm", "share_of_atoms": 0.167, "formation_energy_eV_per_atom": -0.652, "structure_is_by_analogy": true}], "energy_above_that_mixture_meV_per_atom": -182}, "measured": ["Measured: optical gap 2.4 eV (diffuse reflectance).", "Measured: smallest direct gap 2.4 eV (powder, diffuse reflectance)."], "structure": {"cell": {"a": 6.194}, "sites": [["Ta", "4a", 0, 0, 0], ["Ir", "4c", 0.25, 0.25, 0.25], ["Sn", "4b", 0.5, 0.5, 0.5]], "relaxed_in": "r²SCAN", "before_relaxation": {"source": "a calculated one from the Alexandria database", "space_group": "F-43m", "cell": {"a": 6.228}, "sites": [["Ta", "4a", 0, 0, 0], ["Ir", "4c", 0.25, 0.25, 0.25], ["Sn", "4b", 0.5, 0.5, 0.5]]}}, "notes_on_the_results": {"notes": ["The TaIr in the mixture lies 11 meV per atom below a measured form, which is in space group Pmma (COD 1523600).", "The relaxed crystal is itself among the listed phases, one built by analogy with a form of TaRhSn.", "No moments survive from a start with parallel spins.", "The band gap is indirect, from L to X. The least direct gap lies at X."]}, "run_times": {"relaxation_and_ground_state": ["The learned potential PET-MAD, first guess at the structure, which DFT may not use (3 atoms): 15 s on 4 vCPUs (AMD EPYC).", "r²SCAN single point, 3 runs (3 atoms): from 5 s (5×5×5 k-mesh) to 8 s (9×9×9 k-mesh) on 4 vCPUs (AMD EPYC), summing to 20 s.", "r²SCAN relaxation (3 atoms, 6×6×6 k-mesh, 3 steps): 7 s on 4 vCPUs (AMD EPYC).", "r²SCAN single point with band energies, 2 runs (3 atoms, 6×6×6 k-mesh): 5 s (bands at 7 k-points) and 6 s (bands at 47 k-points) on 4 vCPUs (AMD EPYC).", "r²SCAN+SOC single point with band energies (3 atoms, 5×5×5 k-mesh, bands at 8 k-points): 7 s on 4 vCPUs (AMD EPYC).", "Together these used 4.0 vCPU-minutes."]}}